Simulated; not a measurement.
{"formula": "GdPd2Ga", "space_group": "Pnma", "property": "plasma frequency and Fermi velocity", "method": {"name": "r²SCAN", "program": "The DFT code and BoltzTraP2 26.3.1", "known_error": "In our tests on 28 metals, its plasma frequencies missed the measured ones by 13% in the median and were mostly too high, most of all in the magnets Fe and FeSn, at 1.7 and 2.6 times the measured."}, "notes": ["BoltzTraP2 interpolated the bands from 2160 irreducible k-points. The sums over the Fermi surface are at 300 K, without spin–orbit coupling. The plasma frequency is Drude's, unscreened. All electrons are taken to have one mean free path λ, which isn't calculated. Correlations that make electrons heavier are left out.", "These are the figures of the magnetic order that is given, and can change much with that order.", "The remaining notes are on the crystal's structure and ground state.", "r²SCAN can choose the wrong magnetic order in a metal."], "caution": "The crystal's structure or ground state is in some doubt; see the notes after the results.", "structure": {"cell": {"a": 7.423, "b": 7.087, "c": 5.62}, "sites": [["Gd", "4c", 0.0309, 0.25, 0.1451], ["Pd", "8d", 0.1801, 0.0521, 0.5903], ["Ga", "4c", 0.3824, 0.25, 0.8555]], "relaxed_in": "r²SCAN", "starting_structure": "a calculated one from the Materials Project"}, "values": {"plasma_frequency_eV": 3.37, "rms_fermi_velocity_1e5_m_per_s": 3.93, "resistivity_times_mean_free_path_1e-16_ohm_m2": 18.3, "lowest_plasma_frequency_eV": 2.9, "highest_plasma_frequency_eV": 4.0, "resistivity_times_mean_free_path_along_best_axis_1e-16_ohm_m2": 13.3, "resistivity_times_mean_free_path_along_worst_axis_1e-16_ohm_m2": 23.1, "spin_polarisation_of_current_percent": -14}, "ground_state": {"method": "r²SCAN", "program": "dft", "energy_above_hull_meV_per_atom": 0, "magnetic_order": "ferromagnetic", "kind_of_order_is_decided_in_this_method": false}, "notes_on_the_results": {"notes": ["The plasma frequency is 4.00 eV along b, 3.12 along a and 2.90 along c, with a root mean square of 3.37.", "The resistivity times λ is 13.3 × 10⁻¹⁶ Ω m² along b, 21.9 along a and 23.1 along c, with a harmonic mean of 18.3.", "The mean plasma frequency is 2.21 eV for the majority spin and 2.55 eV for the minority spin, which add in squares. In these sums the two spins have 0.26 and 0.26 states per eV and atom, with root-mean-square velocities of 3.67 and 4.17 × 10⁵ m/s. With one relaxation time, the current's spin polarisation is 14%, in favour of the minority spin.", "The remaining notes are on the crystal's structure and ground state.", "The magnetic order is undecided, since the lowest states are too close to rank with confidence."]}, "run_times": {"this_property": ["r²SCAN single point with band energies, 25 runs (16 atoms, 300 k-points, spin-polarised): from 48 s (bands at 54 k-points) to 2.0 min (bands at 162 k-points) on 16 vCPUs, summing to 29 min.", "BoltzTraP2, band interpolation and Boltzmann transport, 5 runs (16 atoms, 14 bands): from 3 s (54 irreducible k-points) to 28 s (2,160 irreducible k-points) on 4 vCPUs (Intel Xeon), summing to 49 s.", "Together these used 7.8 vCPU-hours."]}}